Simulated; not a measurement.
{"formula": "Sr2Nb5O9", "space_group": "P4/mmm", "property": "Bader charges", "method": {"name": "r²SCAN, with Bader's analysis of the density", "program": "our DFT code", "known_error": "In our tests on over 100 crystals, our DFT code's and VASP's mean charges of an element differed by 0.01 e in the median, and by about 0.3 e at most, in perchlorates, where our DFT code's match a calculation with all the electrons."}, "notes": ["Sites are numbered by element in the order of the structure's list, and are given only where an element's atoms differ by 0.05 e or more.", "A Bader charge is not an oxidation state: in a salt it's usually smaller, and in an alloy it also counts how the atoms share the space.", "Our own script averages the atoms' charges, and gives any maximum of the density on a bond between two like atoms of a non-metal or metalloid to those atoms.", "Electrons between the atoms, as in an electride, count as an atom's unless the density has a maximum there."], "values": {"mean_charges_e": {"Sr": 1.66, "Nb": 1.75, "O": -1.34}, "charges_of_unlike_sites_e": {"Nb1": 2.64, "Nb2": 1.24, "Nb3": 1.81, "O1": -1.32, "O2": -1.37, "O3": -1.33, "O4": -1.33}, "mean_basin_volumes_Å3": {"Sr": 16.9, "Nb": 11.8, "O": 12.7}}, "structure": {"cell": {"a": 4.15, "c": 12.037}, "sites": [["Sr", "2g", 0, 0, 0.1696], ["Nb", "1c", 0.5, 0.5, 0], ["Nb", "2e", 0, 0.5, 0.5], ["Nb", "2h", 0.5, 0.5, 0.3353], ["O", "1b", 0, 0, 0.5], ["O", "2f", 0, 0.5, 0], ["O", "2h", 0.5, 0.5, 0.1612], ["O", "4i", 0, 0.5, 0.3226]], "relaxed_in": "r²SCAN", "starting_structure": "a measured one from the Crystallography Open Database"}, "ground_state": {"method": "r²SCAN", "program": "our DFT code", "energy_above_hull_meV_per_atom": 17, "magnetic_order": "none"}, "run_times": {"this_property": ["Our DFT code, r²SCAN single point with Bader charges (16 atoms, 432 k-points): 20 s on 4 vCPUs (AMD EPYC)."]}}